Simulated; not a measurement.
{"formula": "Au2PdGa", "space_group": "Fmmm", "property": "optical response and colour of a metal", "method": {"name": "r²SCAN", "program": "dft", "known_error": "In our tests on 21 metals, its reflectance near 633 nm missed the measured one by 4 percentage points in the median, but by 19 to 28 in copper, TiN and AuAl₂, and in an earlier test by 38 in VN."}, "notes": ["The spectrum is that of independent particles, without local fields or spin–orbit coupling. The free electrons' damping isn't calculated, but taken as 0.1 eV. The transitions between bands are smeared by 0.1 eV, and their lifetimes, which would smooth peaks and dips, are left out.", "A reflectance is a flat surface's at normal incidence, and the colour is that of its mirror reflection in daylight. They and ε are means over polarisations. The film is free-standing and has that mean ε, and the sunlight is AM1.5G. The sphere is far smaller than the wavelength, and a value for a range is a mean over photon energy.", "r²SCAN puts the filled d bands of Au too high, so any transitions from them begin too low, in a true metal by some tenths of an eV.", "The lowest plasmon is taken as the first energy at which ε₁ rises through zero with an ε₂ under 2, or under 5 if that zero is sharp."], "structure": {"cell": {"a": 7.817, "b": 7.928, "c": 8.414}, "sites": [["Au", "8f", 0.25, 0.25, 0.25], ["Au", "8g", 0.1874, 0, 0], ["Pd", "8h", 0, 0.3131, 0], ["Ga", "8i", 0, 0, 0.2592]], "relaxed_in": "r²SCAN", "starting_structure": "a calculated one from the Alexandria database"}, "values": {"unscreened_plasma_energy_of_free_electrons_eV": 5.47, "least_unscreened_plasma_energy_over_polarisations_eV": 4.87, "polarisation_of_plasmon_and_onset": "along c", "lowest_plasmon_eV": null, "interband_onset_eV": null, "reflectance_percent": {"450 nm": 53, "550 nm": 58, "633 nm": 66, "650 nm": 67}, "permittivity_at_633_nm": {"ε1": -11, "ε2": 18}, "interband_ε2": {"0.5 eV": 55, "0.75 eV": 38, "1 eV": 37, "1.25 eV": 31, "1.5 eV": 31, "2 eV": 16, "3 eV": 10, "5 eV": 6.6}, "plasmonic_quality_−ε1/ε2_at_633_nm": 0.61, "colour_CIELAB": {"L*": 81, "a*": 3, "b*": 6, "C*": 6}, "sunlight_absorbed_by_an_opaque_piece_percent": 35, "daylight_through_a_10_nm_film_percent": 27, "width_of_hyperbolic_range_eV": 0.0, "absorption_of_a_small_sphere_in_water_um2_per_um3": {"400 to 700 nm": 19, "700 to 1350 nm": 4.0}, "mean_interband_ε2_from_800_to_2500_nm": 36}, "ground_state": {"method": "r²SCAN", "program": "dft", "energy_above_hull_meV_per_atom": 48, "magnetic_order": "none"}, "notes_on_the_results": {"notes": ["The free electrons' plasma energy is 5.47 eV (4.9 along a, 4.9 along b and 6.5 along c). The plasmon is given for light polarised along c, where the crystal conducts best. That polarisation's ε₁ first rises through zero at 9.81 eV, but with an ε₂ of 2.6 that is too damped to count as a plasmon. With such a loss a zero counts only if its width is under a fifth of its energy, and this one's width is more than that energy. That polarisation has no plasmon up to 24 eV.", "For light polarised along c, the ε₂ of the transitions between bands is already over 1 at 0.3 eV, the lowest energy that is looked at, so no onset is given.", "The absorption of a small sphere of it in water has no strong, clear peak between 0.5 and 5 eV, but rises to 75 μm² per μm³ by 5 eV. The sphere's plasmon needs ε₁ near −3.5 and a small ε₂.", "From 3.11 eV to 3.62 eV, ε₁ is negative for one polarisation and positive for another, and that is the widest of several such stretches. But to count as hyperbolic it has to be larger in size than ε₂ in both, and no such range is 0.05 eV wide. Within that stretch it comes nearest at 3.32 eV, where ε is 1.5 + 10i along a, −2.2 + 9.4i along b and −3.6 + 9.4i along c."]}, "run_times": {"this_property": ["r²SCAN single point with independent-particle optics (8 atoms, 8×8×8 k-mesh, 120 bands, k·p interpolation between the k-points): 1.7 min on 4 vCPUs (AMD EPYC)."]}}